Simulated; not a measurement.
{"formula": "Ca2Au6Sn", "space_group": "P-3m1", "property": "electric field gradients and quadrupole couplings", "method": {"name": "r²SCAN", "program": "dft", "known_error": "These runs use's own PAW data, which differ from the ground state's."}, "notes": ["The gradients are for atoms at rest. Vzz is the tensor's principal value of largest size. A coupling is the size of eQVzz/h, for the isotope's tabulated quadrupole moment Q (Stone, IAEA, INDC(NDS)-0833, 2021).", "Spin–orbit coupling is left out, which can move the gradients at and beside Au and Sn. In our tests it moved some heavy elements' by next to nothing, and Bi's in Bi₂Se₃ by over half."], "caution": "Some of these results are doubtful; see the notes after them.", "structure": {"cell": {"a": 6.352, "c": 5.568}, "sites": [["Ca", "2d", "1/3", "2/3", 0.167], ["Au", "6i", 0.1871, 0.8129, 0.676], ["Sn", "1a", 0, 0, 0]], "relaxed_in": "r²SCAN", "starting_structure": "a calculated one from the Alexandria database"}, "values": {"sites": {"Ca": {"Vzz_1e21_V_per_m2": -1.48, "asymmetry": 0.0, "isotope": "43Ca", "quadrupole_coupling_size_MHz": 1.46, "highest_NQR_line_MHz": 0.314}, "Au": {"Vzz_1e21_V_per_m2": -9.27, "asymmetry": 0.1, "Vzz_axis": "at right angles to c", "isotope": "197Au", "quadrupole_coupling_size_MHz": 123, "highest_NQR_line_MHz": 61.4}, "Sn": {"Vzz_1e21_V_per_m2": 1.4, "asymmetry": 0.0}}}, "ground_state": {"method": "r²SCAN", "program": "dft", "energy_above_hull_meV_per_atom": 6, "magnetic_order": "none"}, "notes_on_the_results": {"notes": ["Among the atoms of Au, Vzz lies along 3 different directions.", "By Löwdin's projections in the DFT code, Au's d orbitals hold 9.73 electrons, and dxy + dx²−y² − (dxz + dyz)/2 − dz² is +0.02, with z along the axis of Vzz. These counts move charge from anions to cations, so they compare only between sites with like neighbours, and to about 0.03 electron. A positive imbalance makes Vzz more positive, but uneven p orbitals, which aren't counted, often outweigh it.", "The gradient at Au is less sure than the known error says. Those of linear gold(I) were 11 to 38% too small, and those of square-planar gold(III) up to 1.9 mm/s off, most of all where the measured one is near zero.", "At Ca and Sn, a coarser mesh of k-points may change the gradient by up to a quarter, or by 0.04 × 10²¹ V/m² where it is small."]}, "run_times": {"this_property": ["r²SCAN single point with electric field gradients (9 atoms, 2,535 k-points): 3.0 min on 4 vCPUs (Intel Xeon).", "r²SCAN single point with electric field gradients on a coarser k-mesh as a check (9 atoms, 1,152 k-points): 2.1 min on 4 vCPUs (Intel Xeon).", "r²SCAN single point (9 atoms, 576 k-points): 37 s on 4 vCPUs (AMD EPYC).", "Together these used 23 vCPU-minutes."]}}